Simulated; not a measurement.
{"formula": "Mg3VO4", "space_group": "Cmmm", "property": "relaxed structure and formation energy", "method": {"name": "r²SCAN+U (U = 1 eV on V)", "program": "dft", "known_error": "On oxides and halides with a U in our tests, it missed measured formation enthalpies by 0.03 eV per atom and volumes by 1% on average. Its competing phases and elements may have used any of our builds. Put on one zero, their energies agreed within 0.13 meV per atom in nine of ten, but about one magnetic run in fifty ended in another state."}, "notes": ["A learned potential took the relaxation's first steps, and DFT finished it. No distortion of lower symmetry was looked for, except any that an order of spins or orbitals brings, so the crystal may be unstable against one.", "The hull is built from a list of measured and predicted phases of these elements, in the same method. Most of those were relaxed by a learned potential and then loosely by DFT, which in a few left the potential's cell as it was.", "The energies of the metals with a U, and of O₂, F₂ and Cl₂, each have a shift that is fitted to measured formation enthalpies.", "A label such as Mg1 counts that element's sites, in the structure's order.", "The formation energy is relative to hcp Mg, V's fitted energy and O₂'s fitted energy.", "Its gap is called direct or indirect in the zone of the magnetic cell, which is twice as large as the crystal's primitive cell and folds its bands.", "In our tests on oxides, the gap in r²SCAN with a U missed measured ones by 0.5 eV on average, and was about as often too wide as too narrow.", "r²SCAN+U can choose the wrong magnetic order, or give one to a crystal that really has none."], "caution": "Some of these results are doubtful; see the notes after them.", "values": {"formation_energy_eV_per_atom": -2.813, "energy_above_hull_meV_per_atom": 6, "band_gap_eV": 2.54, "gap_is_direct": false, "least_direct_gap_eV": 2.72, "density_g_per_cm3": 4.1, "volume_Å3_per_atom": 9.51, "magnetic_order": "antiferromagnetic", "kind_of_order_is_decided_in_this_method": true, "net_moment_μB_per_formula_unit": 0.0, "dimensions_of_bonding": 3, "is_polar": false, "nearest_neighbours_Å": {"Mg–O": 2.08, "V–O": 2.15}, "neighbours": {"Mg1": "6 O (4 at 2.08 and 2 at 2.10 Å) [MgO₆ octahedron]", "Mg2": "6 O at 2.12 Å [MgO₆ octahedron]", "V": "6 O at 2.15 Å [VO₆ octahedron]", "O1": "4 Mg (2 at 2.08 and 2 at 2.12 Å) and 2 V at 2.15 Å", "O2": "5 Mg (1 at 2.10 and 4 at 2.12 Å) and 1 V at 2.15 Å"}, "shortest_distances_of_other_pairs_Å": {"Mg–Mg": 2.98, "V–V": 2.98, "Mg–V": 3.0}, "lowest_mixture_of_other_formulas": [{"formula": "MgO", "space_group": "Fm-3m", "share_of_atoms": 0.667, "formation_energy_eV_per_atom": -3.047, "structure_is_from": "the Materials Project"}, {"formula": "MgV2O4", "space_group": "I4_1/a", "share_of_atoms": 0.292, "formation_energy_eV_per_atom": -2.7, "structure_is_from": "the Materials Project"}, {"formula": "V", "share_of_atoms": 0.042}], "energy_above_that_mixture_meV_per_atom": 6}, "structure": {"cell": {"a": 6.017, "b": 8.494, "c": 2.976}, "sites": [["Mg", "2a", 0, 0, 0], ["Mg", "4f", 0.25, 0.25, 0.5], ["V", "2b", 0.5, 0, 0], ["O", "4h", 0.2414, 0, 0.5], ["O", "4i", 0, 0.2467, 0]], "relaxed_in": "r²SCAN+U (U = 1 eV on V)", "before_relaxation": {"source": "a calculated one from the Open Quantum Materials Database", "space_group": "Cmmm", "cell": {"a": 5.992, "b": 8.472, "c": 3.003}, "sites": [["Mg", "2a", 0, 0, 0], ["Mg", "4f", 0.25, 0.25, 0.5], ["V", "2b", 0.5, 0, 0], ["O", "4h", 0.2402, 0, 0.5], ["O", "4i", 0, 0.2448, 0]]}}, "notes_on_the_results": {"notes": ["Through its 6 O, Mg1 shares edges with 10 Mg and 2 V, and corners with 6 V. Through its 6 O, Mg2 shares edges with 8 Mg and 4 V, and corners with 6 Mg (Mg–O–Mg 177 to 178°). Through its 6 O, V shares edges with 10 Mg and 2 V, and corners with 6 Mg.", "Another structure of this formula, one from OQMD in space group P2/c, lies 2 meV per atom below the crystal, which counts as a tie, and has nearly the same volume.", "The lowest calculated mixture of competing phases rests on the fitted energy of V, with which that metal's compounds are usually off by 0.1 eV for each of its atoms, and seldom by over 0.3. Alloys and other metal-rich compounds of V are left out in r²SCAN+U, and one of them might lower the mixture.", "Occupations of the d shells' natural orbitals, out of 1 for each spin, with U = 1 eV on V: V, majority 0.99 × 2, 0.97, 0.16 × 2 and minority 0.13 × 2, 0.07, 0.05 × 2."]}, "run_times": {"relaxation_and_ground_state": ["The learned potential PET-OMat, first guess at the structure, which DFT may not use (8 atoms): 8 s on 4 vCPUs (AMD EPYC).", "r²SCAN+U single point, 12 runs: from 3 s (8 atoms, 120 k-points, light settings) to 12 s (32 atoms, 32 k-points, spin-polarised, light settings) on 4 vCPUs (AMD EPYC), summing to 82 s.", "r²SCAN+U single point, 4 runs (spin-polarised): from 5 s (32 atoms, 32 k-points, light settings) to 11 s (16 atoms, 245 k-points) on 16 vCPUs (AMD EPYC), summing to 30 s.", "r²SCAN+U relaxation (8 atoms, 120 k-points, spin-polarised, 5 steps): 6 s on 4 vCPUs (AMD EPYC).", "r²SCAN+U relaxation (16 atoms, 64 k-points, spin-polarised, 5 steps): 8 s on 16 vCPUs (AMD EPYC).", "r²SCAN+U single point with band energies, 2 runs (16 atoms, 245 k-points, spin-polarised): 11 s (bands at 19 k-points) and 13 s (bands at 113 k-points) on 16 vCPUs (AMD EPYC).", "Together these used 23 vCPU-minutes."]}}